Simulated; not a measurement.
{"formula": "Co3(BO3)(PO4)", "space_group": "Cm", "property": "effective masses", "method": {"name": "r²SCAN+U without spin–orbit coupling or phonons, as the bare bands' conductivity masses, averaged over each edge's carriers at 300 K", "program": "The DFT code and BoltzTraP2 26.3.1"}, "notes": ["A carrier's mass is the harmonic mean over directions.", "The distance to the next band is the least at one k-point, among the states within 0.1 eV of the edge.", "The moments are held in their order, which a real crystal may have lost at 300 K. Another order, even of nearly the same energy, can halve or double a heavy mass.", "Values are capped at 50 mₑ. A heavier mass is only rough, and the interpolation's noise can make it far too light.", "These masses can depend strongly on the U, and with the same U two codes differed by a quarter in one of our tests. Real carriers in such a crystal may hop as small polarons, which are left out.", "The remaining notes are on the crystal's structure and ground state.", "In our tests on oxides, the gap in r²SCAN with a U missed measured ones by 0.5 eV on average, and was about as often too wide as too narrow.", "r²SCAN+U can choose the wrong magnetic order, or give one to a crystal that really has none."], "caution": "Some of these results are doubtful; see the notes after them.", "structure": {"cell": {"a": 9.823, "b": 12.694, "c": 4.899, "beta": 119.7}, "sites": [["Co", "4b", 0, 0.1106, 0], ["Co", "4b", 0.0176, 0.3578, 0.0544], ["Co", "4b", 0.1921, 0.2457, 0.693], ["B", "4b", 0.3593, 0.2829, 0.3561], ["P", "2a", 0.1898, 0, 0.693], ["P", "2a", 0.6527, 0, 0.7145], ["O", "2a", 0.044, 0, 0.7344], ["O", "2a", 0.1403, 0, 0.3417], ["O", "2a", 0.5669, 0, 0.9072], ["O", "2a", 0.8315, 0, 0.9358], ["O", "4b", 0.1061, 0.4002, 0.5111], ["O", "4b", 0.209, 0.2797, 0.1096], ["O", "4b", 0.2864, 0.0997, 0.8502], ["O", "4b", 0.3888, 0.2781, 0.6622], ["O", "4b", 0.4845, 0.2858, 0.3001]], "relaxed_in": "r²SCAN+U (U = 2.3 eV on Co)", "starting_structure": "a measured one from the Crystallography Open Database"}, "values": {"electron_mass_mₑ": "over 50", "electron_masses_by_direction_mₑ": {"at 27° from [101]": "over 50", "at 14° from [10−1]": "over 50", "along b": "over 50"}, "electron_density_of_states_mass_mₑ": 34, "effective_density_of_conduction_states_at_300_K_per_cm3": 4.9e+21, "distance_to_the_next_conduction_band_of_its_spin_eV": 0.0, "hole_mass_mₑ": 14, "hole_masses_by_direction_mₑ": {"at 11° from a": 7.1, "along b": 27, "at 11° from the normal to the ab plane": 29}, "hole_density_of_states_mass_mₑ": 12, "effective_density_of_valence_states_at_300_K_per_cm3": 9.8e+20, "distance_to_the_next_valence_band_of_its_spin_eV": 0.0}, "ground_state": {"method": "r²SCAN+U", "program": "dft", "energy_above_hull_meV_per_atom": 5, "magnetic_order": "antiferromagnetic"}, "notes_on_the_results": {"notes": ["Electrons: 230 mₑ at 27° from [101], 850 at 14° from [10−1] and 2300 along b, with a harmonic mean of 500. Their density-of-states mass, with all bands and valleys, is 33.6 mₑ. At the edge's own wavevector, the next band of its spin lies 0.02 eV higher. Among the states within 0.1 eV of the edge, that vertical distance falls to zero.", "The magnetic cell is twice as large as the crystal's primitive cell. That folds the bands, so the next band can be the same one, brought from another wavevector.", "The interpolation failed our checks on a uniform k-mesh of 125 points, so these masses are from one of 288, with any finer points near the band edges."], "on_the_method": {"known_error": "We have no test on magnets or on bands as narrow as its electrons' and holes', whose masses depend strongly on the functional and the U, and whose real carriers often hop as small polarons."}}, "run_times": {"this_property": ["r²SCAN+U single point with band energies, 14 runs (48 atoms, 84 k-points, spin-polarised): from 99 s (bands at 39 k-points) to 5.4 min (bands at 170 k-points) on 16 vCPUs (AMD EPYC), summing to 56 min.", "BoltzTraP2, band interpolation and Boltzmann transport, 2 runs (48 atoms, 40 bands): 7 s (48 irreducible k-points) and 13 s (557 irreducible k-points) on 4 vCPUs (AMD EPYC).", "Together these used 15 vCPU-hours."]}}